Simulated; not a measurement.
{"formula": "Al2IrO6", "space_group": "P4_2/mnm", "property": "altermagnetism and spin splitting", "method": {"name": "r²SCAN", "program": "dft", "known_error": "Its classing of a given order agreed with a second analysis for all 137 antiferromagnets in our tests, so it is as sure as the calculated order and structure."}, "notes": ["These values belong to the calculated collinear order, which may well not be the real one, and another order would have others.", "The values leave out spin–orbit coupling.", "The remaining notes are on the crystal's structure and ground state.", "Without a U, r²SCAN can turn an insulating oxide or halide with moments into a metal.", "The magnetic orders were compared without spin–orbit coupling, which is strong on Ir, and can change which is lowest.", "r²SCAN can give a metal moments that are too large, or that the real one lacks, and can choose the wrong order."], "values": {"is_altermagnet": false, "largest_spin_moment_within_a_sphere_μB": 0.34, "best_other_order_less_best_altermagnet_meV_per_magnetic_atom": -32}, "structure": {"cell": {"a": 4.398, "c": 8.812}, "sites": [["Al", "4e", 0, 0, 0.332], ["Ir", "2a", 0, 0, 0], ["O", "4f", 0.3031, 0.3031, 0], ["O", "8j", 0.301, 0.301, 0.3299]], "relaxed_in": "r²SCAN", "starting_structure": "a calculated one from the Alexandria database"}, "ground_state": {"method": "r²SCAN", "program": "dft", "energy_above_hull_meV_per_atom": 41, "magnetic_order": "antiferromagnetic"}, "notes_on_the_results": {"notes": ["In the calculated order, spins are opposed in all of the Ir–Ir pairs at 4.40 Å and in half at 5.39 Å. The real crystal's pattern can be another.", "It isn't an altermagnet, since a translation takes one spin's atoms to the other's, which makes the two spins' bands the same at every k-point. Of the orders that were searched, the best altermagnet lies 32 meV per Ir higher. That compares the best order of each sort on the structure and k-points of the search's rougher runs, and so leaves out what each gains by relaxing."]}}